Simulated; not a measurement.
{"formula": "Mn2CoGe", "space_group": "Imm2", "property": "dilute substitutional solute", "of": {"solute": "Ca"}, "method": {"name": "r²SCAN supercell, relaxed in a fixed cell and corrected for its strain", "program": "dft", "known_error": "In pure non-magnetic metals, plain r²SCAN missed 22 measured heats of solution by 0.13 eV on average and up to 0.5, 32 changes of volume by 0.6 Å³ and up to 3.8, with transition metals' the worst, and 18 bindings with a vacancy by 0.07 eV and up to 0.2, and all three heats at saturation were 0.3 to 0.7 eV too high; no compound was checked; no magnet was checked in this functional."}, "notes": ["One atom of Ca took the place of one of Mn or Co or Ge in an antiferromagnetic supercell of 64 atoms that repeats every 10.4 Å, and the atoms were relaxed in the fixed cell. Each of four unlike sites was calculated.", "An element's sites are numbered in the order in which the structure lists them.", "The remaining notes are on the crystal's structure and ground state.", "r²SCAN puts the magnetic metals Cr, Fe and Co too low in energy beside many of their compounds, so one that has been made can seem unstable, most of all where that element is among its competing phases.", "r²SCAN can give a metal moments that are too large, or that the real one lacks, and can choose the wrong order.", "r²SCAN's large moments on Mn made several metals' volumes over 5% too large in our tests."], "caution": "The crystal's structure or ground state is in some doubt; see the notes after the results.", "structure": {"cell": {"a": 3.331, "b": 3.972, "c": 7.922}, "sites": [["Mn", "2a", 0, 0, 0], ["Mn", "2b", 0, 0.5, 0.2505], ["Co", "2a", 0, 0, 0.5023], ["Ge", "2b", 0, 0.5, 0.7566]], "relaxed_in": "r²SCAN", "starting_structure": "a calculated one from the Materials Project"}, "values": {"replaces": "Mn", "site": ["Mn", "2a", 0, 0, 0], "heat_of_solution_from_its_element_eV": 1.47, "chemical_potential_of_the_replaced_atom_for_that_heat_from_its_element_eV": -0.17, "heat_of_solution_at_saturation_eV": 3.24, "change_of_volume_Å3_per_solute_atom": 15.2}, "ground_state": {"method": "r²SCAN", "program": "dft", "energy_above_hull_meV_per_atom": 92, "magnetic_order": "antiferromagnetic"}, "notes_on_the_results": {"notes": ["Its heat of solution on Mn1 is 1.47 eV, counted from fcc Ca (space group Fm-3m). By these energies the host lies above a mixture of other phases, and so can't grow in equilibrium. The conditions that those would set stand in for its growth, with a chemical potential, counted from the element at 0 K, of −0.17 eV for Mn. The heat would be 1.51 eV on Mn2, 1.56 eV on Co and 1.91 eV on Ge. At saturation the heat on Mn1 is 3.24 eV, with chemical potentials, counted from the elements at 0 K, of −1.78 eV for Ca and −0.17 eV for Mn, in equilibrium with solid Mn₂Co from our own calculations, solid Mn₅Ge₃ from the Materials Project, solid Co₂MnGe from the Materials Project and solid CaMn₂Ge₂ from the Materials Project. That heat depends on how stable solid Mn₂Co really is, for which only a predicted structure was used. The higher the heat at saturation, the less dissolves. The host lies 92 meV per atom above its competing phases of other formulas, and is taken as level with them for the chemical potentials, which is a convention: setting them by the host and some of those phases could move a heat by many times that much.", "With the Ca on Mn1, relaxing moves the nearest atoms: 4 Mn by 0.07 Å outwards; 4 Co by 0.13 Å outwards; 4 Ge by 0.07 to 0.17 Å outwards. The Ca ends 0.07 Å off the site, and as nearest neighbours has 4 Mn at 2.71 to 2.83 Å, 4 Co at 2.72 Å and 4 Ge at 2.74 to 2.89 Å. By the cell's stress and the host's bulk modulus, each atom of Ca would swell the crystal by 15.2 Å³, or 116% of a mean atom's volume. For the fixed cell's strain, 0.06 eV has been taken off its energy there. For a large misfit, larger cells changed the heats by up to 0.2 eV in our three tests, and may change them by more. The Ca itself has next to no moment. The cell has a net moment of 4.09 μB.", "On Mn2 the Ca would change the volume by +14.9 Å³, and has 4 Co at 2.68 to 3.00 Å, 4 Mn at 2.72 to 2.80 Å and 4 Ge at 2.74 Å. On Co it would change the volume by +19.5 Å³, and has 8 Mn at 2.71 to 2.86 Å and 4 Ge at 2.72 to 2.84 Å. On Ge it would change the volume by +14.8 Å³, and has 4 Co at 2.69 to 2.95 Å, 8 Mn at 2.72 to 2.81 Å and 2 Ge at 3.17 Å.", "No site between the atoms was calculated. Each cell was relaxed again after the Ca had been pushed 0.3 Å off its place, so that no symmetry could hold it. That gained no more than 0.02 eV. A lower form may still have been missed. Zero-point motion and the entropy of vibrations are left out.", "The remaining notes are on the crystal's structure and ground state.", "The crystal's relaxation began in space group F-43m with 4 atoms in the primitive cell, and didn't keep that symmetry.", "Against the structure on which the magnetic orders were first compared, the lowest one's relaxation strains the crystal by up to 28.0%."]}, "run_times": {"this_property": ["Choice of a supercell: 2 s on 16 vCPUs (AMD EPYC).", "r²SCAN single point (8 atoms, 1,536 k-points, spin-polarised): 16 s on 16 vCPUs (AMD EPYC).", "r²SCAN single point, 6 runs (spin-polarised): from 21 s (8 atoms, 1,536 k-points) to 5.7 min (64 atoms, 192 k-points) on 16 vCPUs (AMD EPYC), summing to 22 min.", "r²SCAN relaxation in a fixed cell, 12 runs (64 atoms, 16 k-points, spin-polarised): from 71 s (4 steps) to 3.1 min (5 steps) on 16 vCPUs (AMD EPYC), summing to 23 min.", "Together these used 12 vCPU-hours.", "Its runs, timed or not, include those on the perfect crystal, but not any shared ones behind its elements' energies and its competing phases."]}}